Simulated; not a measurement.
{"material": "amorphous SiO₂/largely crystalline HfO₂ with an oxide layer of 75% Sn and 25% Ge", "family": "dipole layers between amorphous silica and largely crystalline hafnia", "design": {"dopant": "Sn", "codopant": "Ge", "share": 25}, "added_cations_1e14_per_cm2": {"Ge": 1.81, "Sn": 5.44}, "method": "Learned potentials made this structure. NEP89 quenched the two films, and PET-MAD relaxed them, and then, with every mass set to 25 u, melted the middle of the stack at 5000 K, held it at 3200 K for 4.5 ps, cooled it to 1400 K in 9 ps and then to 100 K, and relaxed it. r²SCAN at 500 eV (PAW, Γ point, dipole correction) then relaxed it for up to 12 steps, towards 0.12 eV/Å. Atoms tagged 0 stayed where the potentials put them, and those tagged 2 moved as one body. The undoped stacks' and crystalline oxides' values were calculated beforehand in the DFT code, with the same PAW files. A threshold shift is the vacuum step of a blank, which is the same stack with a layer of HfO₂, less this stack's.", "check_against_measurements": "This method missed its check: for six elements, differences between mean shifts were 0.32 V off, where 0.25 was allowed and predicting no change gives 0.44. That supports a large change's direction, and not its size. The other quantities are unchecked. No measured shift was compared for Ge. No measured shift was compared for Sn.", "limits": "There is no silicon channel, gate metal or fixed charge, and the layer was put at the interface by hand. The potentials have no explicit long-range electrostatics. PET-MAD's energies favour large dipoles more than r²SCAN's do, so it probably exaggerates differences between layers. The slab's free faces can set its gap. The melt's height is fixed by an assumed volume for each oxide, which the added thickness mostly repeats.", "note": "This is one small glass. Its step scatters from glass to glass by 0.6 to 1.2 V, depending on the layer, so only the mean of many is a prediction. A state's shares are as the DFT code divides it among the atoms, and another division would give other shares.", "zero_of_the_shifts": "The blank only adds HfO₂ to HfO₂, which should shift nothing, yet its vacuum step lies 0.26 ± 0.05 V from that of the stack with no layer, for an unknown cause. So the zero of these shifts is unsure by about that much, and those from the blank were mostly more negative than the measured ones.", "threshold_shift_of_all_cells_V": {"mean": 0.03, "standard_error": 0.074, "cells": 123, "mean_from_the_stack_with_no_layer": 0.295}, "r2SCAN": {"vacuum_step_hafnia_less_silica_eV": -1.385, "slab_gap_eV": 3.291, "highest_filled_state_shares": {"Si": 0.0, "O": 0.95, "Hf": 0.04, "Sn": 0.01, "Ge": 0.0}, "lowest_empty_state_shares": {"Si": 0.03, "O": 0.59, "Hf": 0.06, "Sn": 0.26, "Ge": 0.06}, "threshold_shift_V": 0.013, "largest_force_left_eV_per_angstrom": 0.065, "dopants": {"Ge": {"effective_coordination_number": 3.84, "oxygen_bond_angstrom": 1.764, "share_of_its_oxygens_on_Si": 0.12, "share_of_its_oxygens_on_Hf": 0.62}, "Sn": {"effective_coordination_number": 5.26, "oxygen_bond_angstrom": 2.049, "share_of_its_oxygens_on_Si": 0.32, "share_of_its_oxygens_on_Hf": 0.61}}, "Si_O_Si_bridges": 43, "oxygens_on_one_Si": 10, "O_O_bonds": 0}, "structure_from_the_learned_potentials": {"cell_angstrom": [10.5, 10.5, 29.0], "elements": "Si Si Si O Si O Si O O O O Si Si Si Si O O Si O Si Si O O Si O Si O O Si O O Si O Si O Si Si O Si Si Si O O O O O O O O Si O O O O Si O O O O O O O O O O O O O O O O O O Hf Hf O O O O O O O O O Hf O O O O O O O O Hf O O O Hf O Hf O O Hf O Hf Hf Hf O O O Hf O O Hf Hf O O Hf O O Hf Hf O O O Hf Hf O O Hf Hf O Hf O O O O Hf Hf O O Hf O O O O O O Sn Ge O O O O Sn Sn Sn Sn O Sn O Ge O O O O O O", "tags": "101111000111011101011101101001101000010001110000010101001001000001010111211112112111222122212111221211221122222222112222112121111211212112121221111111111111111111111111", "positions_angstrom": [[3.13, 0.442, 11.298], [4.583, 10.281, 6.07], [3.652, 5.394, 10.92], [1.967, 0.68, 12.393], [9.083, 10.156, 10.771], [7.979, 4.309, 10.07], [7.96, 3.932, 8.456], [3.571, 0.845, 5.312], [2.392, 4.998, 7.574], [3.53, 4.194, 14.164], [6.339, 6.569, 9.779], [6.795, 0.875, 12.096], [2.43, 1.911, 5.829], [1.651, 1.297, 13.841], [2.294, 4.291, 13.15], [2.86, 0.586, 9.692], [4.439, 0.126, 7.673], [3.66, 8.107, 12.62], [9.932, 1.533, 7.329], [7.598, 5.828, 10.64], [5.023, 2.719, 10.514], [3.725, 6.634, 11.951], [4.771, 2.489, 8.851], [5.79, 9.389, 14.091], [2.55, 4.366, 11.556], [3.667, 1.329, 8.475], [3.569, 9.384, 11.573], [2.744, 3.464, 5.401], [8.448, 7.494, 6.627], [7.498, 10.131, 11.25], [1.376, 2.946, 13.529], [3.612, 7.319, 6.358], [2.499, 8.218, 13.782], [7.721, 10.218, 5.889], [0.664, 5.128, 5.709], [2.115, 6.365, 8.406], [6.062, 6.389, 8.096], [4.022, 1.818, 11.45], [2.249, 4.91, 5.95], [8.604, 1.15, 8.182], [9.87, 1.815, 5.725], [3.263, 6.116, 9.544], [9.899, 8.988, 10.017], [8.931, 6.668, 10.314], [9.361, 3.34, 5.388], [0.924, 1.578, 5.26], [7.606, 2.42, 7.998], [9.434, 7.773, 7.905], [8.337, 8.736, 5.587], [9.909, 7.513, 9.394], [4.711, 6.505, 7.236], [7.148, 3.696, 18.345], [7.852, 10.403, 7.502], [5.671, 0.198, 13.091], [9.651, 4.77, 6.131], [9.295, 4.494, 7.704], [0.798, 6.697, 9.268], [6.132, 10.405, 5.544], [3.072, 6.178, 5.301], [4.916, 4.331, 10.766], [4.128, 8.732, 5.771], [7.008, 7.414, 7.321], [8.808, 6.131, 5.797], [6.715, 4.896, 8.086], [2.352, 7.602, 7.367], [9.901, 10.178, 12.16], [8.712, 0.802, 5.146], [5.127, 8.158, 13.304], [2.51, 1.845, 7.456], [9.084, 0.898, 9.703], [4.922, 9.497, 15.487], [9.3, 8.7, 17.86], [8.658, 1.774, 23.781], [8.728, 7.246, 19.546], [8.567, 0.076, 19.78], [1.244, 5.465, 13.482], [2.798, 10.02, 17.567], [8.628, 3.525, 21.827], [9.828, 1.666, 20.218], [0.429, 5.384, 16.092], [0.974, 8.76, 23.854], [4.538, 8.638, 20.265], [6.72, 7.863, 16.931], [6.8, 6.537, 19.114], [4.783, 5.262, 22.311], [8.662, 8.766, 23.79], [8.626, 0.014, 21.835], [9.944, 8.929, 20.174], [5.903, 3.516, 22.014], [3.413, 1.767, 23.793], [8.631, 7.024, 21.825], [5.293, 10.443, 18.52], [0.658, 7.019, 22.025], [8.731, 3.338, 19.705], [2.358, 1.679, 19.089], [1.728, 5.084, 20.166], [3.414, 8.758, 23.781], [7.372, 7.016, 23.407], [9.257, 4.304, 13.79], [10.038, 5.27, 22.312], [4.219, 2.604, 17.39], [4.338, 5.271, 20.111], [7.367, 3.52, 23.407], [3.379, 6.996, 21.833], [5.81, 8.377, 18.687], [3.485, 10.481, 19.664], [10.038, 8.765, 22.324], [3.373, 0.019, 21.836], [3.374, 3.507, 21.827], [3.412, 5.253, 23.787], [10.039, 1.768, 22.319], [0.972, 1.768, 23.849], [0.969, 5.268, 23.845], [7.37, 0.018, 23.415], [3.555, 4.511, 16.167], [3.037, 6.475, 15.686], [0.651, 3.518, 22.028], [2.123, 0.014, 23.424], [6.223, 8.763, 23.839], [0.652, 0.015, 22.041], [3.12, 3.68, 19.684], [2.916, 6.852, 19.748], [6.217, 5.267, 23.836], [1.045, 7.051, 18.679], [8.659, 5.274, 23.778], [5.967, 1.882, 18.572], [8.461, 8.02, 16.07], [2.692, 0.929, 15.015], [4.626, 1.945, 20.124], [2.122, 7.01, 23.418], [0.811, 9.044, 18.225], [7.382, 8.916, 19.83], [4.782, 1.767, 22.317], [1.289, 8.388, 16.248], [6.22, 1.773, 23.84], [0.384, 0.563, 17.531], [3.98, 7.589, 18.012], [4.79, 8.762, 22.314], [7.025, 5.523, 17.353], [5.898, 0.017, 22.03], [7.65, 6.12, 15.315], [2.122, 3.514, 23.416], [5.904, 7.012, 22.016], [9.45, 5.332, 20.1], [2.612, 4.811, 17.98], [7.869, 1.502, 13.134], [6.411, 2.045, 11.029], [7.274, 1.718, 20.091], [9.004, 0.08, 13.828], [9.353, 0.991, 16.785], [2.106, 8.984, 19.798], [7.397, 9.103, 14.332], [10.125, 3.486, 18.292], [9.066, 2.472, 15.951], [2.413, 1.454, 16.996], [0.006, 3.594, 15.147], [3.394, 8.434, 16.191], [0.522, 5.201, 18.199], [7.992, 0.856, 17.899], [1.19, 6.899, 14.808], [9.078, 10.056, 15.745], [8.507, 5.855, 13.791], [7.525, 5.923, 12.298], [9.661, 7.279, 14.32], [8.974, 6.275, 17.657], [0.167, 1.047, 14.419], [5.346, 5.038, 16.559], [1.677, 3.13, 16.218]]}, "structure_after_r2SCAN": {"cell_angstrom": [10.5, 10.5, 29.0], "elements": "Si Si Si O Si O Si O O O O Si Si Si Si O O Si O Si Si O O Si O Si O O Si O O Si O Si O Si Si O Si Si Si O O O O O O O O Si O O O O Si O O O O O O O O O O O O O O O O O O Hf Hf O O O O O O O O O Hf O O O O O O O O Hf O O O Hf O Hf O O Hf O Hf Hf Hf O O O Hf O O Hf Hf O O Hf O O Hf Hf O O O Hf Hf O O Hf Hf O Hf O O O O Hf Hf O O Hf O O O O O O Sn Ge O O O O Sn Sn Sn Sn O Sn O Ge O O O O O O", "tags": "101111000111011101011101101001101000010001110000010101001001000001010111211112112111222122212111221211221122222222112222112121111211212112121221111111111111111111111111", "positions_angstrom": [[3.223, 0.546, 11.281], [4.583, 10.281, 6.07], [3.768, 5.518, 10.867], [2.099, 0.722, 12.41], [9.18, 10.184, 10.711], [7.986, 4.378, 10.068], [7.96, 3.932, 8.456], [3.571, 0.845, 5.312], [2.392, 4.998, 7.574], [3.73, 4.414, 14.029], [6.332, 6.614, 9.751], [6.914, 0.978, 11.946], [2.43, 1.911, 5.829], [1.744, 1.479, 13.781], [2.421, 4.409, 13.113], [2.849, 0.669, 9.706], [4.439, 0.126, 7.673], [3.784, 8.243, 12.46], [9.932, 1.533, 7.329], [7.597, 5.91, 10.609], [5.06, 2.787, 10.458], [4.03, 6.772, 11.834], [4.771, 2.489, 8.851], [5.886, 9.625, 14.0], [2.583, 4.62, 11.53], [3.667, 1.329, 8.475], [3.802, 9.528, 11.434], [2.744, 3.464, 5.401], [8.448, 7.494, 6.627], [7.593, 10.164, 11.188], [1.465, 3.085, 13.395], [3.612, 7.319, 6.358], [2.398, 8.355, 13.299], [7.721, 10.218, 5.889], [0.664, 5.128, 5.709], [2.115, 6.365, 8.406], [6.062, 6.389, 8.096], [4.06, 1.952, 11.436], [2.249, 4.91, 5.95], [8.604, 1.15, 8.182], [9.87, 1.815, 5.725], [3.303, 6.204, 9.504], [9.999, 9.016, 9.969], [8.944, 6.735, 10.314], [9.361, 3.34, 5.388], [0.924, 1.578, 5.26], [7.606, 2.42, 7.998], [9.434, 7.773, 7.905], [8.337, 8.736, 5.587], [9.943, 7.531, 9.379], [4.711, 6.505, 7.236], [7.243, 4.369, 18.205], [7.852, 10.403, 7.502], [5.775, 0.387, 12.96], [9.651, 4.77, 6.131], [9.295, 4.494, 7.704], [0.801, 6.667, 9.27], [6.132, 10.405, 5.544], [3.072, 6.178, 5.301], [4.967, 4.394, 10.706], [4.128, 8.732, 5.771], [7.008, 7.414, 7.321], [8.808, 6.131, 5.797], [6.715, 4.896, 8.086], [2.352, 7.602, 7.367], [10.026, 10.264, 12.071], [8.712, 0.802, 5.146], [5.129, 8.361, 13.361], [2.51, 1.845, 7.456], [9.142, 0.939, 9.678], [5.04, 9.897, 15.386], [9.488, 9.254, 17.687], [8.825, 2.511, 23.593], [8.845, 7.938, 19.368], [8.76, 0.809, 19.593], [1.381, 5.534, 13.697], [2.917, 10.587, 17.45], [8.795, 4.262, 21.639], [9.993, 2.406, 20.036], [0.485, 6.024, 16.041], [1.14, 9.497, 23.667], [4.715, 9.357, 20.076], [6.856, 8.421, 16.787], [6.922, 7.254, 19.024], [4.95, 5.999, 22.123], [8.829, 9.503, 23.603], [8.792, 0.75, 21.647], [10.117, 9.652, 19.97], [6.069, 4.252, 21.827], [3.579, 2.503, 23.605], [8.798, 7.761, 21.638], [5.421, 11.128, 18.315], [0.825, 7.755, 21.838], [8.851, 4.022, 19.518], [2.503, 2.323, 18.889], [1.896, 5.777, 19.981], [3.581, 9.494, 23.593], [7.539, 7.752, 23.22], [9.331, 4.796, 13.653], [10.205, 6.007, 22.124], [4.371, 3.169, 17.144], [4.491, 5.972, 19.916], [7.534, 4.257, 23.219], [3.546, 7.732, 21.645], [5.98, 9.1, 18.503], [3.628, 11.158, 19.495], [10.205, 9.502, 22.136], [3.54, 0.756, 21.648], [3.54, 4.243, 21.64], [3.579, 5.99, 23.599], [10.206, 2.504, 22.132], [1.138, 2.505, 23.662], [1.136, 6.005, 23.657], [7.537, 0.754, 23.227], [3.69, 5.011, 15.975], [3.163, 6.993, 15.502], [0.817, 4.254, 21.841], [2.29, 0.75, 23.237], [6.39, 9.5, 23.651], [0.818, 0.752, 21.853], [3.298, 4.361, 19.508], [3.07, 7.556, 19.612], [6.384, 6.003, 23.649], [1.275, 7.697, 18.456], [8.826, 6.011, 23.59], [6.12, 2.553, 18.37], [8.614, 8.477, 15.949], [2.834, 1.306, 14.958], [4.779, 2.665, 19.927], [2.289, 7.746, 23.23], [0.951, 9.67, 18.09], [7.555, 9.664, 19.596], [4.948, 2.504, 22.129], [1.439, 8.952, 16.014], [6.386, 2.51, 23.652], [0.487, 1.135, 17.344], [4.153, 8.173, 17.892], [4.957, 9.498, 22.127], [7.068, 6.181, 17.253], [6.064, 0.753, 21.843], [7.742, 6.582, 15.228], [2.289, 4.25, 23.228], [6.071, 7.749, 21.828], [9.66, 6.033, 19.91], [2.709, 5.311, 17.777], [8.013, 1.681, 12.904], [6.464, 2.088, 10.86], [7.42, 2.397, 19.913], [9.124, 0.297, 13.688], [9.477, 1.528, 16.532], [2.259, 9.644, 19.678], [7.499, 9.318, 14.166], [10.172, 4.168, 18.05], [9.31, 2.948, 15.591], [2.547, 2.026, 16.832], [0.165, 4.267, 15.011], [3.491, 8.931, 16.134], [0.672, 5.832, 18.112], [8.17, 1.59, 17.728], [1.296, 7.352, 14.639], [8.9, 10.582, 15.659], [8.512, 6.298, 13.671], [7.45, 6.166, 12.245], [9.76, 7.706, 14.146], [9.034, 6.902, 17.524], [0.331, 1.028, 14.377], [5.421, 5.632, 16.452], [1.811, 3.676, 16.012]]}, "run_times": ["melt and quench of 2 cells with the learned potential PET-MAD, 64 runs (168 atoms): 3,478 to 8,667 s each on 4 vCPUs (AMD EPYC).", "r²SCAN relaxation, 128 runs (168 atoms): 98 to 833 s each on 16 vCPUs (AMD EPYC, Intel Xeon).", "HSE06 single point, 4 runs (168 atoms): 520 to 907 s each on 16 vCPUs (AMD EPYC, Intel Xeon)."]}